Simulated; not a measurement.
{"material": "amorphous Hf₀.₇Al₀.₃O₁.₈₅ on Si", "family": "amorphous insulators on silicon, germanium and other cubic channels", "design": {"channel": "Si", "host": "Hf", "guest": "Al", "share": 0.3, "nitrogen": 0}, "what": "one periodic stack of amorphous Hf₀.₇Al₀.₃O₁.₈₅ and Si(001), with two interfaces", "formula": "Al12Hf28O90Si88", "method": "A stack is periodic, with two abrupt interfaces on Si(001), and has no native oxide, interlayer, hydrogen or fixed charge. The insulator has just enough extra anions to take the electrons of the faces' cut bonds. The insulator was melted and quenched between the faces by the learned potential PET-MAD, with every mass set to 25 u, under restraints that keep the channel whole, its back bonds free of anions, the anions apart and the film unpolarised. Then r²SCAN relaxed it for up to about eight steps at one k-point, with the channel's inner planes held, and lined up the two sides by the potentials at their atoms. The insulator's edges are medians over 6 cells of the glass alone, which PET-MAD quenched and r²SCAN relaxed. They are from PBE0 with 1/ε∞ of exact exchange, in one snapshot of PET-MAD's zero-point and 300 K vibrations. The channel's edges are HSE06's at r²SCAN's lattice, with the valence edge raised as spin–orbit coupling raises r²SCAN's. The code is our DFT code, but for the channel's lattice and spin–orbit shift and the glass's ε∞, which are VASP's.", "check_against_measurements": {"summary": "This method failed its check, against internal photoemission from one group on 12 channels and photoemission from seven groups on silicon. Between channels, a change in the insulator's conduction edge over the channel's valence edge was 0.68 eV off (root mean square), where 0.5 was allowed and predicting no change gives 0.70. A change of insulator was 0.69 eV off for electrons, against 0.64, and 0.87 for holes, against 0.92. Without silica, both were about twice as far off as predicting no change. Against internal photoemission, the conduction edges of insulators other than silica lay 0.5 eV too low on silicon, on average, and 0.5 eV too high on germanium. Barriers for holes were 0.7 eV too high on average, and Al₂O₃'s and HfO₂'s on silicon 0.9 to 2.3 eV too high. Nine of the alloy channels weren't compared, SiGe among them. The channel's gap, which the barrier for electrons subtracts, is unchecked, as are the density, the permittivity and the bonds.", "properties": {}}, "caveats": ["The potential feels no long-range field, and it sets where the ions near the interface end up, and so the interface's dipole. Melting eight pairs again in r²SCAN moved their mean barriers by up to 0.7 eV, and the standard errors leave that out.", "A stack has a gap if r²SCAN gives it over 0.3 eV at its one k-point. The others are averaged in, and the mean is unsound if they are the majority.", "By our own rule, a cell is partly crystallised if its cations' strongest Bragg peak is over half a perfect crystal's. Glassy ones have 0.15 to 0.4 of it, and some lie between.", "The hybrid's gaps of these glasses can miss those of real films by about 2 eV either way. Silica's is 9.9 eV against a measured 8.9 (Afanas'ev and Stesmans, 2000)."], "against_photoemission": "This very pair wasn't compared. In the check's Al₂Hf₂O₇ on Si, the insulator's conduction edge over the channel's valence edge is 0.76 eV below one group's measured value, and the barrier for holes is 1.77 eV above one group's measured value. This design may miss by another amount.", "this_stack": {"electron_barrier_ev": 1.446, "hole_barrier_ev": 3.815, "r2scan_gap_at_one_k_point_ev": 1.24}, "mean_of_all_stacks": {"electron_barrier_ev": 1.523, "hole_barrier_ev": 3.738, "percent_with_a_gap": 100.0}, "partly_crystallised": false, "strongest_bragg_peak_of_the_cations": 0.212, "mean_atom_of_the_channel_faces": {"bonds_to_insulator_anions": 2.0, "bonds_to_insulator_cations": 0.0, "bonds_along_the_face": 0.0, "share_with_under_four_bonds": 0.0}, "largest_force_left_ev_angstrom": 0.102, "quench_ps": 13.8, "structure_from_learned_potential": {"lattice_angstrom": [[10.88, 0.0, 0.0], [0.0, 10.88, 0.0], [0.0, 0.0, 29.828]], "sites_fractional": [["Si", 0.0097, 0.0295, 0.4614], ["Si", 0.2221, 0.2313, 0.4589], ["Si", 0.972, 0.4959, 0.455], ["Si", 0.2693, 0.773, 0.4558], ["Si", 0.4692, 0.983, 0.4541], ["Si", 0.7719, 0.2842, 0.4556], ["Si", 0.5172, 0.5256, 0.4592], ["Si", 0.7233, 0.7365, 0.4563], ["Si", 0.1226, 0.3816, 0.4139], ["Si", 0.3648, 0.1283, 0.4107], ["Si", 0.1172, 0.8803, 0.4147], ["Si", 0.3763, 0.6289, 0.4114], ["Si", 0.6213, 0.3818, 0.4118], ["Si", 0.8744, 0.1332, 0.4121], ["Si", 0.6197, 0.8802, 0.4112], ["Si", 0.8654, 0.6318, 0.4086], ["Si", 0.002, 0.2538, 0.3657], ["Si", 0.2445, 0.9988, 0.3655], ["Si", 0.0001, 0.7534, 0.3661], ["Si", 0.2506, 0.5013, 0.3667], ["Si", 0.4986, 0.2509, 0.3666], ["Si", 0.7511, 0.0029, 0.3666], ["Si", 0.501, 0.7508, 0.3646], ["Si", 0.7469, 0.4999, 0.364], ["Si", 0.125, 0.125, 0.3192], ["Si", 0.375, 0.375, 0.3192], ["Si", 0.125, 0.625, 0.3192], ["Si", 0.375, 0.875, 0.3192], ["Si", 0.625, 0.125, 0.3192], ["Si", 0.875, 0.375, 0.3192], ["Si", 0.625, 0.625, 0.3192], ["Si", 0.875, 0.875, 0.3192], ["Si", 0.0, 0.0, 0.2736], ["Si", 0.25, 0.25, 0.2736], ["Si", 0.0, 0.5, 0.2736], ["Si", 0.25, 0.75, 0.2736], ["Si", 0.5, 0.0, 0.2736], ["Si", 0.75, 0.25, 0.2736], ["Si", 0.5, 0.5, 0.2736], ["Si", 0.75, 0.75, 0.2736], ["Si", 0.125, 0.375, 0.228], ["Si", 0.375, 0.125, 0.228], ["Si", 0.125, 0.875, 0.228], ["Si", 0.375, 0.625, 0.228], ["Si", 0.625, 0.375, 0.228], ["Si", 0.875, 0.125, 0.228], ["Si", 0.625, 0.875, 0.228], ["Si", 0.875, 0.625, 0.228], ["Si", 0.0, 0.25, 0.1824], ["Si", 0.25, 0.0, 0.1824], ["Si", 0.0, 0.75, 0.1824], ["Si", 0.25, 0.5, 0.1824], ["Si", 0.5, 0.25, 0.1824], ["Si", 0.75, 0.0, 0.1824], ["Si", 0.5, 0.75, 0.1824], ["Si", 0.75, 0.5, 0.1824], ["Si", 0.125, 0.125, 0.1368], ["Si", 0.375, 0.375, 0.1368], ["Si", 0.125, 0.625, 0.1368], ["Si", 0.375, 0.875, 0.1368], ["Si", 0.625, 0.125, 0.1368], ["Si", 0.875, 0.375, 0.1368], ["Si", 0.625, 0.625, 0.1368], ["Si", 0.875, 0.875, 0.1368], ["Si", 0.001, 0.9963, 0.0897], ["Si", 0.2529, 0.25, 0.0904], ["Si", 0.0049, 0.4918, 0.0914], ["Si", 0.2564, 0.7472, 0.091], ["Si", 0.5038, 0.9967, 0.0898], ["Si", 0.7552, 0.2479, 0.0898], ["Si", 0.502, 0.4966, 0.0911], ["Si", 0.7524, 0.7532, 0.0917], ["Si", 0.126, 0.3675, 0.0421], ["Si", 0.3851, 0.131, 0.0455], ["Si", 0.1333, 0.8713, 0.0455], ["Si", 0.3889, 0.6289, 0.0445], ["Si", 0.6287, 0.3745, 0.0454], ["Si", 0.8804, 0.1228, 0.0421], ["Si", 0.633, 0.8746, 0.0427], ["Si", 0.882, 0.6246, 0.0506], ["Si", 0.0308, 0.2125, 0.9937], ["Si", 0.2482, 0.0147, 0.0034], ["Si", 0.0246, 0.7222, 0.0037], ["Si", 0.2461, 0.5141, 0.0044], ["Si", 0.527, 0.2355, 0.9964], ["Si", 0.7339, 0.0228, 0.9962], ["Si", 0.5391, 0.7259, 0.9955], ["Si", 0.7433, 0.5195, 0.0054], ["O", 0.8116, 0.2852, 0.6033], ["O", 0.1241, 0.3558, 0.7291], ["Al", 0.8725, 0.4659, 0.9133], ["Hf", 0.8743, 0.4906, 0.7488], ["Hf", 0.9127, 0.4202, 0.6368], ["O", 0.5286, 0.2561, 0.556], ["Hf", 0.5072, 0.8737, 0.6668], ["O", 0.0169, 0.1127, 0.705], ["O", 0.4955, 0.7831, 0.9487], ["O", 0.4813, 0.291, 0.9484], ["O", 0.9928, 0.2268, 0.9411], ["O", 0.642, 0.8516, 0.7568], ["Al", 0.5663, 0.998, 0.7697], ["Hf", 0.8603, 0.9222, 0.5607], ["O", 0.3099, 0.1761, 0.6855], ["O", 0.1179, 0.6893, 0.7316], ["O", 0.9335, 0.9402, 0.7598], ["O", 0.4908, 0.7376, 0.6085], ["Hf", 0.6442, 0.6402, 0.6205], ["O", 0.3515, 0.2747, 0.8456], ["Hf", 0.4243, 0.9158, 0.9092], ["O", 0.5669, 0.0104, 0.8924], ["O", 0.6962, 0.5134, 0.728], ["O", 0.6975, 0.0405, 0.8018], ["Hf", 0.0033, 0.1371, 0.8836], ["O", 0.7901, 0.8776, 0.8648], ["Hf", 0.9246, 0.7756, 0.8941], ["O", 0.624, 0.629, 0.4714], ["O", 0.8958, 0.6872, 0.7506], ["O", 0.7168, 0.4707, 0.6453], ["Hf", 0.7456, 0.2454, 0.8226], ["O", 0.305, 0.2685, 0.6078], ["Al", 0.9819, 0.7069, 0.699], ["Hf", 0.2859, 0.6275, 0.7315], ["O", 0.1193, 0.1281, 0.4733], ["O", 0.2753, 0.2848, 0.5059], ["O", 0.6223, 0.2588, 0.7663], ["O", 0.3605, 0.7849, 0.8646], ["Hf", 0.7279, 0.1079, 0.6329], ["O", 0.4714, 0.3739, 0.7179], ["O", 0.6411, 0.6173, 0.9851], ["Hf", 0.8028, 0.8638, 0.7956], ["O", 0.2186, 0.9654, 0.7156], ["O", 0.7798, 0.3755, 0.8795], ["O", 0.7719, 0.7518, 0.5936], ["O", 0.9496, 0.7646, 0.9599], ["Al", 0.0508, 0.671, 0.7886], ["Hf", 0.6481, 0.3689, 0.5899], ["O", 0.036, 0.9587, 0.8853], ["O", 0.5095, 0.5509, 0.8814], ["O", 0.3193, 0.9618, 0.9606], ["O", 0.9989, 0.5713, 0.5025], ["O", 0.9707, 0.5366, 0.5882], ["O", 0.5312, 0.5235, 0.7974], ["O", 0.0289, 0.8284, 0.6661], ["O", 0.873, 0.3898, 0.4705], ["O", 0.3711, 0.8772, 0.47], ["Al", 0.2895, 0.1196, 0.8241], ["O", 0.057, 0.289, 0.6416], ["O", 0.8261, 0.4542, 0.9681], ["O", 0.3042, 0.4806, 0.7791], ["O", 0.1177, 0.7324, 0.895], ["Hf", 0.6436, 0.3365, 0.7022], ["O", 0.6521, 0.949, 0.6442], ["O", 0.9444, 0.9936, 0.5091], ["O", 0.3342, 0.7478, 0.6787], ["O", 0.4945, 0.491, 0.6048], ["Hf", 0.1603, 0.3596, 0.794], ["Hf", 0.6077, 0.6624, 0.7532], ["O", 0.1356, 0.6185, 0.9846], ["O", 0.7093, 0.5312, 0.562], ["O", 0.4849, 0.0043, 0.7154], ["Hf", 0.8519, 0.6363, 0.546], ["O", 0.2823, 0.514, 0.6743], ["O", 0.1623, 0.0028, 0.7984], ["O", 0.599, 0.7049, 0.6835], ["O", 0.1134, 0.2253, 0.8402], ["O", 0.2804, 0.5006, 0.8664], ["O", 0.0297, 0.4656, 0.9047], ["O", 0.375, 0.9689, 0.6321], ["O", 0.1595, 0.0473, 0.6251], ["O", 0.46, 0.4704, 0.5049], ["O", 0.9059, 0.0421, 0.6158], ["O", 0.9873, 0.7743, 0.558], ["O", 0.8222, 0.1297, 0.872], ["Hf", 0.4317, 0.3815, 0.8939], ["O", 0.7115, 0.0432, 0.5636], ["Al", 0.0778, 0.9985, 0.7462], ["O", 0.7794, 0.429, 0.801], ["O", 0.7823, 0.9784, 0.9476], ["Al", 0.6181, 0.1363, 0.5284], ["Al", 0.887, 0.1912, 0.7276], ["O", 0.1413, 0.1116, 0.9883], ["Hf", 0.3703, 0.369, 0.5517], ["O", 0.8234, 0.6137, 0.8895], ["Al", 0.3106, 0.1171, 0.6295], ["Hf", 0.199, 0.8746, 0.6529], ["Hf", 0.1258, 0.6476, 0.552], ["Al", 0.0267, 0.1213, 0.6443], ["O", 0.2876, 0.0116, 0.8704], ["O", 0.7546, 0.148, 0.6978], ["O", 0.5233, 0.0451, 0.4983], ["O", 0.2152, 0.7384, 0.6029], ["Hf", 0.3827, 0.625, 0.8306], ["O", 0.8641, 0.3458, 0.7049], ["O", 0.7875, 0.7791, 0.5042], ["O", 0.72, 0.2348, 0.5026], ["O", 0.5713, 0.3381, 0.8473], ["O", 0.0323, 0.5063, 0.7924], ["O", 0.946, 0.5579, 0.6814], ["Hf", 0.1672, 0.5654, 0.9141], ["Al", 0.7254, 0.0058, 0.8931], ["Hf", 0.6814, 0.5226, 0.8492], ["O", 0.2951, 0.4728, 0.9539], ["O", 0.4192, 0.0473, 0.7911], ["Hf", 0.353, 0.6175, 0.6211], ["O", 0.2187, 0.7112, 0.5017], ["O", 0.5996, 0.2494, 0.6425], ["Hf", 0.1775, 0.8679, 0.8481], ["O", 0.2884, 0.2175, 0.7705], ["O", 0.2588, 0.5169, 0.5729], ["O", 0.2096, 0.7015, 0.8069], ["O", 0.8942, 0.2202, 0.7844], ["O", 0.4255, 0.7049, 0.7647], ["Al", 0.3407, 0.0766, 0.7343], ["O", 0.7106, 0.6806, 0.8099], ["Hf", 0.2218, 0.3349, 0.6744], ["O", 0.9833, 0.7772, 0.8264], ["O", 0.628, 0.1276, 0.986], ["Hf", 0.461, 0.3411, 0.7857]]}, "structure_after_r2scan": {"lattice_angstrom": [[10.88, 0.0, 0.0], [0.0, 10.88, 0.0], [0.0, 0.0, 29.828]], "sites_fractional": [["Si", 0.0085, 0.0277, 0.4596], ["Si", 0.2189, 0.2285, 0.4572], ["Si", 0.9696, 0.493, 0.4537], ["Si", 0.267, 0.7721, 0.4549], ["Si", 0.4662, 0.9803, 0.4523], ["Si", 0.7685, 0.2839, 0.4565], ["Si", 0.516, 0.5238, 0.4587], ["Si", 0.7202, 0.7351, 0.4556], ["Si", 0.1208, 0.3803, 0.4134], ["Si", 0.3629, 0.1274, 0.4101], ["Si", 0.1152, 0.8785, 0.4143], ["Si", 0.3741, 0.6271, 0.4117], ["Si", 0.6195, 0.3803, 0.4121], ["Si", 0.8708, 0.1326, 0.4126], ["Si", 0.6181, 0.8789, 0.4105], ["Si", 0.8637, 0.631, 0.4087], ["Si", 0.9998, 0.2521, 0.3655], ["Si", 0.2432, 0.9974, 0.365], ["Si", 0.9988, 0.7518, 0.3657], ["Si", 0.2498, 0.4999, 0.3662], ["Si", 0.4976, 0.2498, 0.3662], ["Si", 0.7502, 0.0019, 0.3661], ["Si", 0.4995, 0.7486, 0.3644], ["Si", 0.7456, 0.4985, 0.364], ["Si", 0.125, 0.125, 0.3192], ["Si", 0.375, 0.375, 0.3192], ["Si", 0.125, 0.625, 0.3192], ["Si", 0.375, 0.875, 0.3192], ["Si", 0.625, 0.125, 0.3192], ["Si", 0.875, 0.375, 0.3192], ["Si", 0.625, 0.625, 0.3192], ["Si", 0.875, 0.875, 0.3192], ["Si", 0.0, 0.0, 0.2736], ["Si", 0.25, 0.25, 0.2736], ["Si", 0.0, 0.5, 0.2736], ["Si", 0.25, 0.75, 0.2736], ["Si", 0.5, 0.0, 0.2736], ["Si", 0.75, 0.25, 0.2736], ["Si", 0.5, 0.5, 0.2736], ["Si", 0.75, 0.75, 0.2736], ["Si", 0.125, 0.375, 0.228], ["Si", 0.375, 0.125, 0.228], ["Si", 0.125, 0.875, 0.228], ["Si", 0.375, 0.625, 0.228], ["Si", 0.625, 0.375, 0.228], ["Si", 0.875, 0.125, 0.228], ["Si", 0.625, 0.875, 0.228], ["Si", 0.875, 0.625, 0.228], ["Si", 0.0, 0.25, 0.1824], ["Si", 0.25, 0.0, 0.1824], ["Si", 0.0, 0.75, 0.1824], ["Si", 0.25, 0.5, 0.1824], ["Si", 0.5, 0.25, 0.1824], ["Si", 0.75, 0.0, 0.1824], ["Si", 0.5, 0.75, 0.1824], ["Si", 0.75, 0.5, 0.1824], ["Si", 0.125, 0.125, 0.1368], ["Si", 0.375, 0.375, 0.1368], ["Si", 0.125, 0.625, 0.1368], ["Si", 0.375, 0.875, 0.1368], ["Si", 0.625, 0.125, 0.1368], ["Si", 0.875, 0.375, 0.1368], ["Si", 0.625, 0.625, 0.1368], ["Si", 0.875, 0.875, 0.1368], ["Si", 0.0016, 0.9954, 0.0896], ["Si", 0.2527, 0.2496, 0.0902], ["Si", 0.0047, 0.492, 0.0913], ["Si", 0.2556, 0.7472, 0.0908], ["Si", 0.5037, 0.997, 0.0899], ["Si", 0.7545, 0.2479, 0.0899], ["Si", 0.5017, 0.4964, 0.091], ["Si", 0.753, 0.7528, 0.0915], ["Si", 0.1249, 0.3667, 0.0415], ["Si", 0.3842, 0.1301, 0.0451], ["Si", 0.1326, 0.8702, 0.0444], ["Si", 0.3874, 0.6282, 0.0441], ["Si", 0.6275, 0.3736, 0.0449], ["Si", 0.8796, 0.122, 0.0423], ["Si", 0.632, 0.8745, 0.0425], ["Si", 0.8816, 0.6235, 0.0499], ["Si", 0.0298, 0.2105, 0.9942], ["Si", 0.2478, 0.0144, 0.003], ["Si", 0.0245, 0.7199, 0.0029], ["Si", 0.2458, 0.5125, 0.0039], ["Si", 0.5261, 0.2338, 0.9963], ["Si", 0.7331, 0.0225, 0.9964], ["Si", 0.5378, 0.725, 0.9962], ["Si", 0.7421, 0.5186, 0.0053], ["O", 0.8103, 0.277, 0.6013], ["O", 0.1225, 0.3469, 0.7283], ["Al", 0.8711, 0.4607, 0.9126], ["Hf", 0.8762, 0.4803, 0.747], ["Hf", 0.9096, 0.4126, 0.6347], ["O", 0.5219, 0.2469, 0.5555], ["Hf", 0.505, 0.8656, 0.6651], ["O", 0.0138, 0.1046, 0.7033], ["O", 0.4929, 0.7803, 0.9488], ["O", 0.4797, 0.2884, 0.9476], ["O", 0.9881, 0.2241, 0.9414], ["O", 0.6413, 0.845, 0.7544], ["Al", 0.5657, 0.9906, 0.7672], ["Hf", 0.8564, 0.9143, 0.5574], ["O", 0.3064, 0.1685, 0.6847], ["O", 0.1145, 0.6822, 0.7305], ["O", 0.9317, 0.9331, 0.7585], ["O", 0.4866, 0.7299, 0.6077], ["Hf", 0.639, 0.6302, 0.6185], ["O", 0.3487, 0.2698, 0.8443], ["Hf", 0.4236, 0.9119, 0.9091], ["O", 0.5672, 0.0041, 0.8917], ["O", 0.6978, 0.5055, 0.7261], ["O", 0.6962, 0.0335, 0.7996], ["Hf", 0.0008, 0.1336, 0.884], ["O", 0.7893, 0.8744, 0.8642], ["Hf", 0.9236, 0.7704, 0.8927], ["O", 0.6225, 0.6274, 0.4719], ["O", 0.8921, 0.6763, 0.749], ["O", 0.7146, 0.4615, 0.643], ["Hf", 0.7438, 0.2424, 0.8215], ["O", 0.3013, 0.2624, 0.6073], ["Al", 0.9788, 0.6991, 0.6976], ["Hf", 0.2834, 0.6221, 0.7304], ["O", 0.1173, 0.1256, 0.4728], ["O", 0.2735, 0.282, 0.5043], ["O", 0.6223, 0.2545, 0.7648], ["O", 0.3596, 0.78, 0.8642], ["Hf", 0.7266, 0.0989, 0.6311], ["O", 0.4721, 0.3704, 0.7163], ["O", 0.6407, 0.6178, 0.9852], ["Hf", 0.7999, 0.8602, 0.7948], ["O", 0.2165, 0.9573, 0.7147], ["O", 0.7799, 0.3706, 0.8779], ["O", 0.7677, 0.7405, 0.5922], ["O", 0.951, 0.7598, 0.9581], ["Al", 0.049, 0.6645, 0.7875], ["Hf", 0.6478, 0.3592, 0.5862], ["O", 0.0354, 0.9553, 0.8836], ["O", 0.5086, 0.545, 0.8797], ["O", 0.3181, 0.9634, 0.9593], ["O", 0.999, 0.5681, 0.5013], ["O", 0.9654, 0.5295, 0.5866], ["O", 0.5316, 0.5174, 0.7959], ["O", 0.0267, 0.822, 0.6656], ["O", 0.87, 0.3896, 0.471], ["O", 0.3685, 0.8757, 0.4696], ["Al", 0.2937, 0.113, 0.8225], ["O", 0.0538, 0.2817, 0.6406], ["O", 0.8211, 0.4529, 0.9668], ["O", 0.3035, 0.4745, 0.7777], ["O", 0.1159, 0.7264, 0.8923], ["Hf", 0.6434, 0.3299, 0.6996], ["O", 0.6501, 0.9401, 0.6426], ["O", 0.9424, 0.9888, 0.5073], ["O", 0.3314, 0.7409, 0.6777], ["O", 0.4923, 0.4837, 0.6035], ["Hf", 0.16, 0.3527, 0.7934], ["Hf", 0.6085, 0.6543, 0.7512], ["O", 0.1349, 0.6161, 0.9834], ["O", 0.7067, 0.5225, 0.5599], ["O", 0.4825, 0.997, 0.7137], ["Hf", 0.8482, 0.6285, 0.5442], ["O", 0.2791, 0.5068, 0.6736], ["O", 0.1608, 0.9982, 0.797], ["O", 0.598, 0.6965, 0.6818], ["O", 0.1055, 0.2238, 0.8401], ["O", 0.2791, 0.497, 0.865], ["O", 0.0284, 0.4614, 0.9044], ["O", 0.3729, 0.9622, 0.6311], ["O", 0.1574, 0.04, 0.6243], ["O", 0.4602, 0.4661, 0.5047], ["O", 0.9032, 0.0352, 0.6143], ["O", 0.9833, 0.7681, 0.5575], ["O", 0.8205, 0.1252, 0.8708], ["Hf", 0.429, 0.3773, 0.8931], ["O", 0.7079, 0.0375, 0.562], ["Al", 0.0757, 0.992, 0.7447], ["O", 0.7776, 0.426, 0.7996], ["O", 0.7831, 0.9776, 0.9477], ["Al", 0.6147, 0.1317, 0.5272], ["Al", 0.8837, 0.1821, 0.726], ["O", 0.1412, 0.1111, 0.9869], ["Hf", 0.3674, 0.3637, 0.5503], ["O", 0.823, 0.6081, 0.8877], ["Al", 0.3082, 0.1103, 0.6283], ["Hf", 0.1963, 0.8676, 0.6516], ["Hf", 0.1235, 0.6437, 0.5504], ["Al", 0.024, 0.1139, 0.6426], ["O", 0.2885, 0.0069, 0.8686], ["O", 0.7518, 0.139, 0.6962], ["O", 0.5237, 0.0409, 0.4962], ["O", 0.212, 0.7319, 0.6022], ["Hf", 0.3819, 0.6219, 0.8295], ["O", 0.8606, 0.3367, 0.7028], ["O", 0.7843, 0.7783, 0.504], ["O", 0.715, 0.2397, 0.5047], ["O", 0.5692, 0.3325, 0.8457], ["O", 0.0333, 0.4996, 0.7914], ["O", 0.9484, 0.5482, 0.6799], ["Hf", 0.1656, 0.5612, 0.9133], ["Al", 0.7256, 0.0017, 0.8934], ["Hf", 0.682, 0.5192, 0.8479], ["O", 0.2944, 0.4707, 0.953], ["O", 0.42, 0.0409, 0.7894], ["Hf", 0.3487, 0.6095, 0.6198], ["O", 0.2171, 0.7101, 0.5013], ["O", 0.5997, 0.2423, 0.6401], ["Hf", 0.177, 0.8649, 0.8467], ["O", 0.2871, 0.2102, 0.7697], ["O", 0.2553, 0.5115, 0.5714], ["O", 0.209, 0.6979, 0.805], ["O", 0.8909, 0.218, 0.7822], ["O", 0.4254, 0.6964, 0.7631], ["Al", 0.3381, 0.0688, 0.7331], ["O", 0.7063, 0.6776, 0.809], ["Hf", 0.219, 0.3275, 0.6729], ["O", 0.9793, 0.7705, 0.8245], ["O", 0.6271, 0.1265, 0.985], ["Hf", 0.4617, 0.3375, 0.7839]]}, "definitions": "The barrier for holes is the channel's valence edge less the insulator's, and that for electrons is the insulator's conduction edge less the channel's. By our own rule, the glass's valence edge passes over one filled level for every 20 anions, which in oxides usually puts it 0.2 to 0.7 eV under the highest, and with nitrogen can put it further. Its conduction edge passes over up to as many empty levels that are spread over fewer than ten atoms.", "run_times": ["r²SCAN and HSE06 on the channel's crystal in our DFT code (8 atoms): 26 s on 16 vCPUs (Intel Xeon).", "melt, quench and vibrations of the glass with PET-MAD, 6 runs (114 atoms): 2,317 to 2,909 s each on 4 vCPUs (AMD EPYC).", "r²SCAN relaxation of the glass in our DFT code, 6 runs (114 atoms): 196 to 564 s each on 16 vCPUs (AMD EPYC, Intel Xeon).", "levels of the glass in our DFT code, once with HSE06 and twice with dielectric-dependent PBE0, 6 runs (114 atoms): 466 to 752 s each on 16 vCPUs (AMD EPYC).", "melt and quench of the insulator on the channel with PET-MAD, 10 runs (218 atoms): 1,031 to 1,303 s each on 16 vCPUs (AMD EPYC).", "r²SCAN relaxation of the stack in our DFT code, 10 runs (218 atoms): 141 to 292 s each on 16 vCPUs (AMD EPYC, Intel Xeon)."]}